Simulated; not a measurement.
{"formula": "C16H11N3", "space_group": "P-1", "property": "refractive index and optical absorption", "method": {"name": "r²SCAN+rVV10 by independent particles, moved to HSE06's gap, without excitons, local fields, phonons or spin–orbit coupling", "program": "dft", "known_error": "In our tests on three crystals of molecules or rare-gas atoms the refractive index was 6 to 9% too high, partly because their relaxed cells are denser than the measured ones."}, "notes": ["Local fields, which are strong in a molecule or a molecular ion, would lower the index most along its bonds, and can halve the birefringence.", "The onsets rest on HSE06's gap, which is too narrow in such crystals, and leave out excitons, which lower a real edge and so take back much of that error, or reverse it. In our two tests, that gap lay 0.3 and 0.4 eV above the measured edge of absorption.", "Coordinates of k are in the reciprocal axes of the conventional cell."], "caution": "Some of these results are doubtful; see the notes after them.", "values": {"refractive_index_at_long_wavelengths": 1.98, "electronic_permittivity": 3.92, "refractive_index_at_589_nm": 2.15, "refractive_index_at_589_nm_by_polarisation": {"at 46° from b": 1.63, "at 52° from a": 2.24, "at 39° from c": 2.48}, "birefringence_at_long_wavelengths": 0.658, "birefringence_at_589_nm": 0.848, "abbe_number": null, "onset_of_direct_absorption_at_1_per_μm_eV": 2.55, "onset_above_band_gap_eV": 0.05, "onset_of_direct_absorption_at_10_per_μm_eV": 2.84, "direct_absorption_at_589_nm_per_μm": 0, "efficiency_of_an_ideal_solar_cell_0.5_μm_thick_by_direct_absorption_percent": 10.2}, "structure": {"cell": {"a": 8.393, "b": 8.901, "c": 8.845, "alpha": 62.94, "beta": 76.4, "gamma": 76.71}, "sites": [["C", "2i", 0.0095, 0.2608, 0.0216], ["C", "2i", 0.0217, 0.801, 0.257], ["C", "2i", 0.0253, 0.297, 0.1574], ["C", "2i", 0.0444, 0.8347, 0.3924], ["C", "2i", 0.122, 0.2534, 0.7443], ["C", "2i", 0.1333, 0.7933, 0.9784], ["C", "2i", 0.1424, 0.2852, 0.8796], ["C", "2i", 0.1529, 0.8237, 0.1137], ["C", "2i", 0.1647, 0.352, 0.1559], ["C", "2i", 0.1881, 0.8865, 0.3867], ["C", "2i", 0.2869, 0.3399, 0.8842], ["C", "2i", 0.2973, 0.3715, 0.0188], ["C", "2i", 0.3001, 0.8765, 0.114], ["C", "2i", 0.3146, 0.4212, 0.4891], ["C", "2i", 0.3179, 0.9068, 0.2467], ["C", "2i", 0.4449, 0.2194, 0.4297], ["H", "2i", 0.0544, 0.1779, 0.501], ["H", "2i", 0.0787, 0.7157, 0.7402], ["H", "2i", 0.1738, 0.3851, 0.2571], ["H", "2i", 0.2029, 0.9145, 0.4894], ["H", "2i", 0.2324, 0.8121, 0.8702], ["H", "2i", 0.2677, 0.5432, 0.4931], ["H", "2i", 0.3894, 0.3596, 0.7801], ["H", "2i", 0.3985, 0.8917, 0.0059], ["H", "2i", 0.408, 0.4147, 0.019], ["H", "2i", 0.4306, 0.947, 0.2462], ["H", "2i", 0.4673, 0.8531, 0.6319], ["N", "2i", 0.2523, 0.2769, 0.6028], ["N", "2i", 0.3364, 0.1445, 0.5654], ["N", "2i", 0.4368, 0.3893, 0.3778]], "relaxed_in": "r²SCAN+rVV10", "starting_structure": "a measured one from the Crystallography Open Database"}, "ground_state": {"method": "r²SCAN+rVV10", "program": "dft", "energy_above_hull_meV_per_atom": 217, "magnetic_order": "none"}, "notes_on_the_results": {"notes": ["Every transition is moved up by 0.57 eV, which makes the least direct gap 2.52 eV, as in HSE06. That is also its band gap, to within 0.02 eV.", "The transition across r²SCAN+rVV10's least direct gap, at the zone-boundary point k = (0.5, 0, 0.5), is forbidden or nearly so: its Kane energy 2|p|²/m is under 0.01 eV. The first transition at that point whose mean Kane energy is 1 eV or more lies 1.58 eV higher.", "Some polarisation reaches 1 per μm at 2.53 eV, but from 3.38 to 3.73 eV none does, and only at 4.16 eV do they all. The first polarisation lies at 48° from c and the last at 46° from b, 81° apart. In between, the strongest absorption falls back to 0.00 per μm, at 3.52 eV.", "Up to 10 eV, the mean ε₂, smoothed by 0.1 eV, has 6 peaks, of which the lowest in energy and the most prominent are 3.0 at 2.9 eV, 15 at 4.3 eV, 3.3 at 6.3 eV and 1.7 at 7.6 eV.", "The mean index rises by 0.3100 from 656 to 486 nm, for an Abbe number of 3.7, which doesn't count, since the crystal absorbs at or near those wavelengths.", "Sunlight (AM1.5G) offers 6.1 mA/cm² above the band gap of 2.51 eV, of which a film 500 nm thick on a mirror, with no reflection at its front, absorbs 5.0. With only the radiative loss of a perfect absorber with that gap, a film's efficiency would be 10.2%.", "A weaker band lies below the main absorption, and the onset at 1 per μm may be either's.", "The remaining notes are on the crystal's structure and ground state.", "In our tests on crystals of molecules, so narrow a gap in r²SCAN+rVV10 was typically 25 to 40% narrower than HSE06's, which may itself be too narrow."]}, "run_times": {"this_property": ["HSE06 single point with band energies (60 atoms, 3×3×3 k-mesh, bands at 7 k-points): 53 s on 32 vCPUs (Intel Xeon).", "r²SCAN+rVV10 single point with independent-particle optics (60 atoms, 36 k-points, 231 bands, k·p interpolation between the k-points): 59 s on 16 vCPUs (Intel Xeon).", "r²SCAN+rVV10 single point with independent-particle optics (60 atoms, 36 k-points, 1 k-point for the optics, 77 empty bands): 44 s on 16 vCPUs (Intel Xeon).", "Together these used 56 vCPU-minutes."]}}